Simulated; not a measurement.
{"formula": "Ta6Fe7", "space_group": "R-3m", "property": "surface energy and work function", "of": {"face": "(1 0 -1 1)", "terminations": ["Ta, with 2 Fe at 0.31 Å beneath it as cut", "Ta, with Fe at 0.26 Å beneath it as cut"]}, "method": {"name": "r²SCAN on a slab", "program": "dft", "known_error": "In our r²SCAN tests on four faces of Fe and Ni, work functions were 0.25 to 1.0 eV too low, and Fe's mean surface energy matched measurement; other magnets' are untested."}, "notes": ["The slab was started in the crystal's magnetic order, and no other was tried at the face.", "The surface stress is rough: in our test on one face of a metal, it went from 0.8 to 1.9 N/m with the mesh and the thickness.", "The moments are sizes, for each element's outermost atoms, however deep those lie. Each is within a sphere whose radius is about 0.4 of its atom's shortest bond, so a change in that bond at the face changes the value by that alone.", "The slab's two sides differ, so its energy and stress are their means, and any pair of numbers is in the order of the terminations.", "The slab is bare and stoichiometric. A learned potential (PET-OMat) chose its cut and starting positions, from which r²SCAN relaxed it, with its middle held. A reconstruction may have been missed, and no other thickness was tried.", "The values leave out spin–orbit coupling.", "The remaining notes are on the crystal's structure and ground state.", "r²SCAN can give a metal moments that are too large, or that the real one lacks, and can choose the wrong order."], "values": {"mean_surface_energy_J_per_m2": 2.95, "work_function_eV": [4.14, 4.31], "mean_tensile_surface_stress_averaged_over_directions_N_per_m": 2.1, "outer_atoms_move_out_from_slab_middle_A": [{"Ta": -0.21}, {"Ta": -0.3}], "moment_within_spheres_of_topmost_atoms_μB": [{"Fe": 2.79}, {"Fe": 2.79}], "their_moment_within_spheres_in_the_crystal_μB": [{"Fe": 2.32}, {"Fe": 2.32}]}, "structure": {"cell": {"a": 4.891, "c": 26.875}, "sites": [["Ta", "6c", 0, 0, 0.1678], ["Ta", "6c", 0, 0, 0.3482], ["Ta", "6c", 0, 0, 0.452], ["Fe", "3a", 0, 0, 0], ["Fe", "18h", 0.1674, 0.8326, 0.9254]], "relaxed_in": "r²SCAN", "starting_structure": "a calculated one from the Materials Project", "slab": {"atoms": 78, "thickness_A": 12.6, "surface_cell": {"a": 4.89, "b": 18.14, "gamma": 90.0}}}, "ground_state": {"method": "r²SCAN", "program": "dft", "energy_above_hull_meV_per_atom": 0, "magnetic_order": "antiferromagnetic"}, "notes_on_the_results": {"notes": ["The cut breaks 33.8 Ta–Fe (2.72 to 2.93 Å), 18.0 Ta–Ta (2.82 to 3.12 Å) and 11.3 Fe–Fe (2.44 to 2.46 Å) bonds per nm², for the two new faces together.", "Another cut of this face gives 3.01 J/m², as the mean of its two sides."]}, "run_times": {"this_property": ["The learned potential PET-OMat, first guess at the structure, which DFT may not use (26 atoms): 10 s on 4 vCPUs (AMD EPYC).", "The learned potential PET-OMat, screening and relaxations of candidate slabs, 3 runs (at most 96 atoms): from 65 s (1 face) to 2.1 min (5 faces) on 16 vCPUs (AMD EPYC), summing to 4.5 min.", "r²SCAN relaxation in a fixed cell, 6 runs (spin-polarised, cell with vacuum): from 66 s (26 atoms, 64 k-points, 5 steps) to 10 min (78 atoms, 16 k-points, 7 steps) on 16 vCPUs (AMD EPYC), summing to 36 min.", "r²SCAN single point, 9 runs (spin-polarised): from 61 s (26 atoms, 144 k-points, cell with vacuum) to 8.9 min (78 atoms, 36 k-points, cell with vacuum) on 16 vCPUs (AMD EPYC), summing to 41 min.", "Together these used 22 vCPU-hours.", "These runs were for 6 cuts of its faces together."]}}